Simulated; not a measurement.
{"formula": "V2GeC", "space_group": "P6_3/mmc", "property": "phonon-limited electrical resistivity", "method": {"name": "Harmonic phonons and their coupling to the electrons by linear response in r²SCAN, without spin–orbit coupling, and then the Boltzmann equation, whose result our own script scales to the converged plasma energy", "program": "dft", "known_error": "In our tests it gave 0.35 to 1.6 times the measured resistivities of 37 compounds, and typically 0.85 times."}, "notes": ["The mesh of phonons stands for a supercell 12 Å wide. The electrons' smearing of 0.4 eV, with which the phonons were calculated, can hide a weak charge-density wave. For the sums over the Fermi surface, the phonons and their coupling were interpolated onto a much denser mesh.", "The resistivity that is given without an axis is the inverse of the conductivity's mean over directions, the mean free path is a mean too, and the plasma energy a root mean square.", "The wire is a square one along the best of three directions at right angles, whose walls scatter every electron diffusely. Wires in other directions may differ: in our two tests on cubic metals, they gave up to 7% more in NiAl, and about twice as much in ReO₃.", "Spin fluctuations are left out, and if they are strong here they would add to the resistivity.", "In our tests on 20 superconductors, λ in r²SCAN was typically 1.5 times the value inferred from experiment."], "caution": "Some of these results are doubtful; see the notes after them.", "structure": {"cell": {"a": 3.001, "c": 12.031}, "sites": [["V", "4f", "1/3", "2/3", 0.5888], ["Ge", "2c", "1/3", "2/3", 0.25], ["C", "2a", 0, 0, 0]], "relaxed_in": "r²SCAN", "starting_structure": "a calculated one from the Materials Project"}, "values": {"resistivity_300K_microohm_cm": 29, "resistivity_by_axis_300K_microohm_cm": {"a": 28, "c": 31}, "resistivity_rise_300K_percent_per_K": 0.45, "resistivity_77K_microohm_cm": 2.4, "resistivity_of_8nm_wire_along_best_of_three_axes_300K_microohm_cm": 43, "current_weighted_mean_free_path_300K_nm": 4.6, "drude_lifetime_300K_fs": 9.6, "electronic_thermal_conductivity_by_wiedemann_franz_300K_W_per_m_K": 25, "plasma_energy_eV": 4.2, "plasma_energy_by_axis_eV": {"a": 4.2, "c": 4.0}, "root_mean_square_fermi_speed_1e6_m_per_s": 0.34, "states_of_both_spins_at_fermi_level_per_eV_per_atom": 0.68, "electron_phonon_coupling_lambda": 0.49, "transport_electron_phonon_coupling": 0.57, "phonon_energy_below_which_half_of_the_transport_coupling_lies_meV": 32, "phonon_energy_below_which_half_of_the_resistivity_at_77K_lies_meV": 19}, "measured": ["Measured: resistivity 36 μΩ cm (300 K).", "Measured: resistivity 21 μΩ cm (295 K)."], "ground_state": {"method": "r²SCAN", "program": "dft", "energy_above_hull_meV_per_atom": 0, "magnetic_order": "none"}, "notes_on_the_results": {"notes": ["The density of states is averaged over much less than 0.1 eV, and a mean over that range differs from it.", "In μΩ cm, the resistivity is 1207 times the transport coupling, λ_tr, over the square of the plasma energy in eV, times 0.82 for how fully 300 K excites the phonons, and times 0.90 for the rest: the current favours the states that scatter least, and the bands change within kT of the Fermi level. The rise with temperature and the value at 77 K are by Ziman's formula, which at 77 K lay 10 to 80% above the full Boltzmann equation in our tests.", "The mean free path isn't scaled to the converged plasma energy, and its convergence with the mesh for the Fermi surface wasn't checked. With an eighth of the points on the mesh for the Fermi surface, the resistivity comes out within 1%, and the wire's differs by 1%. The full mesh's density of states is within 3% of the converged one. The phonons' own mesh wasn't refined. At q = (0, 0, 0.5) and q = (0.5, 0, 0.5) in the reciprocal axes of the cell that is given, where a distortion would double the primitive cell, the phonons are merely interpolated, so an instability there could be missed."]}, "run_times": {"this_property": ["r²SCAN single point, 2 runs (8 atoms): 6 s (128 k-points) and 7 s (1,024 k-points) on 4 vCPUs.", "r²SCAN relaxation (8 atoms, 432 k-points, 4 steps): 10 s on 4 vCPUs (Intel Xeon 6975P-C).", "r²SCAN DFPT electron–phonon coupling with its ground state, Boltzmann resistivity and Eliashberg equations (8 atoms, 432 k-points, 16-point q-mesh, 8,192-point fine k- and q-mesh): 11 min on 60 vCPUs (AMD EPYC).", "Together these used 11 vCPU-hours."]}}